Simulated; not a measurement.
{"formula": "Y4NiSn8", "space_group": "Pmm2", "property": "electric field gradients and quadrupole couplings", "method": {"name": "r²SCAN", "program": "our DFT code", "known_error": "In our tests on 74 crystals, 83 quadrupole couplings of various elements lay typically 10% from the measured ones, and within 25% four times in five, though small ones can be far off."}, "notes": ["The gradients are for atoms at rest. Vzz is the tensor's principal value of largest size. A coupling is the size of eQVzz/h, for the isotope's tabulated quadrupole moment Q (Stone, IAEA, INDC(NDS)-0833, 2021). A site's number counts its element's sites in the structure's order.", "Spin–orbit coupling is left out, which can move the gradients at and beside Sn. In our tests it moved some heavy elements' by next to nothing, and Bi's in Bi₂Se₃ by over half.", "The gradient at Ni is less sure than the known error says. In our repeats of gradients over 0.3 × 10²¹ V/m² that passed our other checks, our DFT code's and VASP's sizes differed by over a quarter at 17 of 48 sites of Ni and 12 of 44 of Ir, against 4% of all others."], "caution": "Some of these results are doubtful; see the notes after them.", "structure": {"cell": {"a": 4.385, "b": 4.36, "c": 17.009}, "sites": [["Y", "1a", 0, 0, 0], ["Y", "1b", 0, 0.5, 0.2017], ["Y", "1c", 0.5, 0, 0.494], ["Y", "1d", 0.5, 0.5, 0.7048], ["Ni", "1a", 0, 0, 0.7876], ["Sn", "1a", 0, 0, 0.3492], ["Sn", "1a", 0, 0, 0.6435], ["Sn", "1b", 0, 0.5, 0.53], ["Sn", "1b", 0, 0.5, 0.8616], ["Sn", "1c", 0.5, 0, 0.1634], ["Sn", "1c", 0.5, 0, 0.8609], ["Sn", "1d", 0.5, 0.5, 0.0461], ["Sn", "1d", 0.5, 0.5, 0.3458]], "relaxed_in": "r²SCAN", "starting_structure": "a calculated one from the Materials Project"}, "values": {"sites": {"Y1": {"Vzz_1e21_V_per_m2": 1.64, "asymmetry": 0.56}, "Y2": {"Vzz_1e21_V_per_m2": 0.62, "asymmetry": 0.94}, "Y3": {"Vzz_1e21_V_per_m2": -0.63, "asymmetry": 0.89}, "Y4": {"Vzz_1e21_V_per_m2": 1.1, "asymmetry": 0.51}, "Ni": {"Vzz_1e21_V_per_m2": -1.19, "asymmetry": 0.57, "Vzz_axis": "along c (towards a neighbouring Sn)", "isotope": "61Ni", "quadrupole_coupling_size_MHz": 4.65, "highest_NQR_line_MHz": 2.45}, "Sn1": {"Vzz_1e21_V_per_m2": -15.6, "asymmetry": 0.03}, "Sn2": {"Vzz_1e21_V_per_m2": -6.1, "asymmetry": 0.76}, "Sn3": {"Vzz_1e21_V_per_m2": 18.4, "asymmetry": 0.94}, "Sn4": {"Vzz_1e21_V_per_m2": 22.7, "asymmetry": 0.5}, "Sn5": {"Vzz_1e21_V_per_m2": 19.7, "asymmetry": 0.72}, "Sn6": {"Vzz_1e21_V_per_m2": 20.5, "asymmetry": 0.61}, "Sn7": {"Vzz_1e21_V_per_m2": 17.5, "asymmetry": 0.81}, "Sn8": {"Vzz_1e21_V_per_m2": -17.4, "asymmetry": 0.03}}}, "ground_state": {"method": "r²SCAN", "program": "our DFT code", "energy_above_hull_meV_per_atom": 10, "magnetic_order": "none"}, "notes_on_the_results": {"notes": ["At Ni, a coarser mesh of k-points changes the gradient by 15%.", "By Löwdin's projections, Ni's d orbitals hold 8.96 electrons, and dxy + dx²−y² − (dxz + dyz)/2 − dz² is −0.06, with z along the axis of Vzz. These counts move charge from anions to cations, so they compare only between sites with like neighbours, and to about 0.03 electron. A positive imbalance makes Vzz more positive, but uneven p orbitals, which aren't counted, often outweigh it.", "At Y1, Y2, Y3, Y4, Sn1, Sn2, Sn3, Sn4, Sn5, Sn6, Sn7 and Sn8, a coarser mesh of k-points may change the gradient by up to a quarter, or by 0.04 × 10²¹ V/m² where it is small.", "Where the asymmetry is near 1, Vzz's sign and axis say little."]}, "run_times": {"this_property": ["Our DFT code, r²SCAN single point with electric field gradients, 2 runs (13 atoms): 23 s (256 k-points) and 34 s (594 k-points) on 16 vCPUs (AMD EPYC).", "Our DFT code, r²SCAN single point (13 atoms, 256 k-points): 34 s on 16 vCPUs (AMD EPYC).", "Together these used 24 vCPU-minutes."]}}